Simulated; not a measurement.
{"what": "The passage of one Pd atom through monolayer 1H-WSe₂ with no defect, at 2% biaxial tension.", "series": ["Metals through monolayer 1H-WSe₂ with no defect, at 2% biaxial tension (the metal changes)", "Pd through monolayer 1H-WSe₂ with no defect, under biaxial tension (the strain changes)"], "method": "Plane-wave PAW DFT in our DFT code, with a smooth cutoff about 450 eV, Gaussian smearing of 0.01 eV, a dipole correction and a search for lower electronic states at each minimum and top. Structures, and every value that names no other method, are from r²SCAN+rVV10 on Γ alone, at its own lattice constant. The values of HSE06+rVV10, rev-vdW-DF2, RPBE are single points at those structures, and not their own minima or saddles. HSE06's rVV10 has our DFT code's own fitted damping. RPBE has no dispersion. Each value under energies includes the change that r²SCAN+rVV10 gave on a Γ-centred 3×3 k-mesh. The periodic cell is neutral, with one guest, and the sheet free-standing, with no substrate, metal film or field. Energies are static, with no zero-point or thermal terms, and with collinear spin and no spin–orbit coupling.", "search": "The learned potential PET-MAD-S 1.6 proposed the structures: it dropped the atom on up to ten spots of each face (or of one, where they're alike) and put it at 16 random places in the sheet, all within 2.5 Å of the cell's middle, and relaxed 9 ways through, of which 3 had their minima relaxed in DFT. The minima and tops given here were then relaxed in r²SCAN+rVV10, with every atom free and the cell fixed, the tops by a climbing elastic band. The atom was also dropped on any of the usual sites that those lacked in r²SCAN+rVV10 itself. The path is the lowest over all those hops, which may be joined through copies by symmetry. Hops that looked far lower than the highest weren't climbed. No path was tried on which the atom stays behind in place of one of the sheet's, so a lower route may exist.", "lab_check": "The barriers are unchecked, as we found no measured one for a metal's passage through a known opening. Against related measurements, mostly on supported sheets or bulk crystals, r²SCAN+rVV10 missed two of our marks. Taking a top under the free atom's energy plus 0.3 eV as passable, it gave 4 of 5 reported outcomes (3 of them inferred with DFT's help), but not the only one that was blocked, Au at bilayer silica. For K on graphene it gave a binding 46% (0.46 eV) stronger, and a height just over 7% lower, than those on graphite, against marks of 25% and 7%. It met our marks on 6 bond lengths in graphene's holes (1.2% off on average; 4 are EXAFS fits of N-doped carbon powders) and on adatoms' sites and magnetism (5 of 6 right, but not Co's site).", "known_errors": "The search can miss a lower path or minimum. A second one, with other random starts and twice the effort, moved 5 of 58 random cases' barriers by over 0.1 eV: one down by 0.4 eV (53%), and four up by 8 to 14%. Another learned potential led DFT to a barrier over 0.1 eV lower in 2 of 27 (by 4 to 5%), and to such a deeper minimum in 1 of 28 (by 7% of its binding). Cells about twice as large moved 10 barriers by 0.05 eV on average (1.5% of their mean, but 45% of the smallest), and their binding energies by up to 7%, though the cases that depend most on the k-mesh weren't among them. In 4 cases VASP, on the same structures, differed by up to 0.02 eV in the barrier (at most 8%) and up to 0.13 eV in the binding energy (29% of that one).", "definitions": "A minimum counts if the guest has pulled none of the sheet's atoms from its place, or else only where no other was found. A landing is the lowest such one that an atom dropped from that side relaxed into, which can lie within the sheet, or at which the proposed paths stopped at over 2.2 Å from the middle on that side, if the way from there has the same top. A barrier is the path's top over that landing, so it leaves out the energy to get away again afterwards. The binding energy is the free atom's and the empty sheet's, less that of the deepest minimum that counts, which needn't lie on the path. A height is over the sheet's middle plane, as that lies about the atom. The solid metal is fcc Pd.", "empty_sheet": {"cell": "W27Se54", "unstrained_lattice_constant_A": 3.299, "faces_are_alike": true, "widest_straight_channel_radius_to_the_nuclei_A": 1.94, "cell_moment_muB": {"r²SCAN+rVV10": 0.0, "HSE06+rVV10": 0.0, "rev-vdW-DF2": 0.0, "RPBE": 0.0}, "highest_filled_and_lowest_empty_level_from_the_upper_vacuum_eV": {"r²SCAN+rVV10": [-5.44, -3.98], "HSE06+rVV10": [-5.65, -3.86]}}, "free_atom_moment_muB": {"r²SCAN+rVV10": 0.0, "HSE06+rVV10": 0.0, "rev-vdW-DF2": 0.0, "RPBE": 0.0}, "energies": {"barrier_from_above_eV": {"r²SCAN+rVV10": 2.87, "HSE06+rVV10": 3.11, "rev-vdW-DF2": 2.75, "RPBE": 2.97}, "binding_energy_eV": {"r²SCAN+rVV10": 2.4, "HSE06+rVV10": 2.02, "rev-vdW-DF2": 2.1, "RPBE": 1.3}, "top_over_the_free_atom_eV": {"r²SCAN+rVV10": 0.47, "HSE06+rVV10": 1.09, "rev-vdW-DF2": 0.66, "RPBE": 1.67}, "deepest_minimum_over_the_solid_metal_eV": {"r²SCAN+rVV10": 2.04}, "top_over_the_solid_metal_eV": {"r²SCAN+rVV10": 4.91}}, "agreement": {"barrier_from_above": "The 4 functionals span 0.36 eV (13% of r²SCAN+rVV10's value), and agree on the sign.", "binding_energy": "The 4 functionals span 1.10 eV (46% of r²SCAN+rVV10's value), and agree on the sign.", "top_over_the_free_atom": "The 4 functionals span 1.20 eV (255% of r²SCAN+rVV10's value), and agree on the sign."}, "rates": {"about": "log₁₀ of the passages a second of an atom at the upper landing, by Arrhenius's law with an assumed, and not calculated, attempt frequency of 10¹³ per second. It leaves out getting away on the far side, and the atom's leaving by easier ways.", "at_100_C": {"r²SCAN+rVV10": -25.8, "HSE06+rVV10": -29.0, "rev-vdW-DF2": -24.1, "RPBE": -27.1, "spread_in_decades": 4.9}, "at_400_C": {"r²SCAN+rVV10": -8.5, "HSE06+rVV10": -10.3, "rev-vdW-DF2": -7.6, "RPBE": -9.2, "spread_in_decades": 2.7}}, "landing_from_above": {"height_A": 2.86, "nearest_neighbours_A": {"Se": [2.43, 2.43, 2.43], "W": [2.84]}, "guest_hirshfeld_moment_muB": 0.0, "guest_bader_charge_e": 0.04, "largest_move_of_a_sheet_atom_A": 0.16, "cell_moment_muB": {"r²SCAN+rVV10": 0.0, "HSE06+rVV10": 0.0, "rev-vdW-DF2": 0.0, "RPBE": 0.0}, "highest_filled_and_lowest_empty_level_from_the_upper_vacuum_eV": {"r²SCAN+rVV10": [-5.27, -3.88], "HSE06+rVV10": [-5.55, -3.77]}}, "top_of_the_path": {"height_A": 1.55, "nearest_neighbours_A": {"Se": [2.32, 2.46, 2.46], "W": [2.4]}, "guest_hirshfeld_moment_muB": 0.0, "guest_bader_charge_e": -0.09, "sheet_bonds_opened": ["Se–W from 2.54 to 4.46 Å"], "largest_move_of_a_sheet_atom_A": 1.01, "cell_moment_muB": {"r²SCAN+rVV10": 0.0, "HSE06+rVV10": 0.0, "rev-vdW-DF2": 0.0, "RPBE": 0.0}, "highest_filled_and_lowest_empty_level_from_the_upper_vacuum_eV": {"r²SCAN+rVV10": [-5.07, -4.27], "HSE06+rVV10": [-5.31, -4.16]}, "energy_of_bending_the_sheet_alone_eV": 5.29}, "path": {"about": "From above to below, in r²SCAN+rVV10, without the finer mesh. Energies count from the landing from above, and the images' include the smearing's entropy.", "steps": [{"minimum_eV": 0.0, "height_A": 2.86, "nearest_neighbours_A": {"Se": [2.43, 2.43, 2.43], "W": [2.84]}}, {"hop": "a copy of another by symmetry", "top_eV": 2.79, "images_height_A": [2.86, 3.26, 3.24, 3.35, 2.75, 1.55, 0.61], "images_eV": [0.0, 0.4, 0.4, 0.45, 0.17, 2.79, 2.26], "images_cell_moment_muB": [0.0, 0.0, 0.0, 0.0, 0.0, 0.0, 0.0], "its_dips_relaxed": [{"minimum_eV": 0.0, "height_A": 2.86, "nearest_neighbours_A": {"Se": [2.43, 2.43, 2.43], "W": [2.84]}}]}, {"minimum_eV": 2.26, "height_A": 0.61, "nearest_neighbours_A": {"Se": [2.4, 2.47, 2.68, 2.68], "W": [2.47, 2.9, 2.9]}}, {"hop": "climbed", "top_eV": 2.42, "images_height_A": [0.61, 0.57, 0.61, 0.3, -0.0], "images_eV": [2.26, 2.38, 2.23, 2.42, 2.32], "images_cell_moment_muB": [0.0, 0.0, 0.0, 0.0, 2.0], "its_dips_relaxed": [{"minimum_eV": 2.23, "height_A": 0.62, "nearest_neighbours_A": {"Se": [2.41, 2.48, 2.54, 2.65], "W": [2.62, 2.64, 2.65]}}]}, {"minimum_eV": 2.32, "height_A": -0.0, "nearest_neighbours_A": {"Se": [2.47, 2.47, 2.58, 2.58], "W": [2.51, 2.67, 2.72]}}, {"hop": "a copy of another by symmetry", "top_eV": 2.42, "images_height_A": [0.0, -0.3, -0.61, -0.57, -0.61], "images_eV": [2.32, 2.42, 2.23, 2.38, 2.26], "images_cell_moment_muB": [2.0, 0.0, 0.0, 0.0, 0.0], "its_dips_relaxed": [{"minimum_eV": 2.23, "height_A": -0.62, "nearest_neighbours_A": {"Se": [2.41, 2.48, 2.54, 2.65], "W": [2.62, 2.64, 2.65]}}]}, {"minimum_eV": 2.26, "height_A": -0.61, "nearest_neighbours_A": {"Se": [2.4, 2.47, 2.68, 2.68], "W": [2.47, 2.9, 2.9]}}, {"hop": "climbed", "top_eV": 2.79, "images_height_A": [-0.61, -1.55, -2.75, -3.35, -3.24, -3.26, -2.86], "images_eV": [2.26, 2.79, 0.17, 0.45, 0.4, 0.4, 0.0], "images_cell_moment_muB": [0.0, 0.0, 0.0, 0.0, 0.0, 0.0, 0.0], "its_dips_relaxed": [{"minimum_eV": 0.0, "height_A": -2.86, "nearest_neighbours_A": {"Se": [2.43, 2.43, 2.43], "W": [2.84]}}]}, {"minimum_eV": 0.0, "height_A": -2.86, "nearest_neighbours_A": {"Se": [2.43, 2.43, 2.43], "W": [2.84]}}], "higher_paths_tops_eV": [2.82]}, "structures": {"about": "Cartesian positions in Å, from r²SCAN+rVV10, of the guest and of 24 of the sheet's atoms about its way.", "cell": [[15.143, 8.743, 0.0], [-15.143, 8.743, 0.0], [0.0, 0.0, 17.0]], "empty": ["W 5.05 -0.97 0.00", "W 3.37 1.94 0.00", "Se 5.05 0.97 1.64", "Se 5.05 0.97 -1.64", "W 0.00 1.94 0.00", "Se 1.68 0.97 1.64", "Se 1.68 0.97 -1.64", "Se 0.00 3.89 1.64", "Se 0.00 3.89 -1.64", "W 0.00 -3.89 0.00", "Se 1.68 -4.86 1.64", "Se 1.68 -4.86 -1.64", "W -1.68 -0.97 0.00", "Se 0.00 -1.94 1.64", "Se 0.00 -1.94 -1.64", "W 3.36 -3.89 0.00", "W 1.68 -0.97 0.00", "Se 3.37 -1.94 1.64", "Se 3.37 -1.94 -1.64", "Se -3.37 -1.94 1.64", "Se -3.37 -1.94 -1.64", "W -3.37 1.94 0.00", "Se -1.68 0.97 1.64", "Se -1.68 0.97 -1.64"], "landing_from_above": ["Pd 1.68 -0.97 2.96", "W 5.08 -0.96 0.02", "W 3.39 1.96 0.02", "Se 5.06 0.98 1.66", "Se 5.04 0.97 -1.63", "W -0.02 1.96 0.02", "Se 1.68 1.12 1.71", "Se 1.68 0.94 -1.56", "Se -0.01 3.92 1.64", "Se 0.00 3.88 -1.65", "W -0.01 -3.91 0.02", "Se 1.68 -4.88 1.66", "Se 1.68 -4.85 -1.63", "W -1.71 -0.96 0.02", "Se -0.13 -2.02 1.71", "Se 0.03 -1.93 -1.56", "W 3.37 -3.91 0.02", "W 1.68 -0.97 0.12", "Se 3.49 -2.02 1.71", "Se 3.34 -1.93 -1.56", "Se -3.40 -1.95 1.64", "Se -3.36 -1.94 -1.65", "W -3.37 1.94 0.00", "Se -1.70 0.98 1.66", "Se -1.68 0.97 -1.63"], "top_of_the_path": ["Pd 1.26 -1.21 1.62", "W 5.16 -1.14 -0.10", "W 3.28 2.13 -0.10", "Se 4.98 0.93 1.47", "Se 4.95 0.92 -1.69", "W -0.03 2.04 0.03", "Se 1.70 1.21 1.67", "Se 1.58 1.24 -1.82", "Se -0.01 3.99 1.65", "Se -0.04 3.95 -1.64", "W -0.06 -3.90 0.24", "Se 1.72 -4.88 1.74", "Se 1.61 -4.81 -1.51", "W -1.72 -1.01 0.24", "Se -0.66 -2.33 2.30", "Se 0.19 -1.83 -1.26", "W 3.44 -3.96 0.03", "W 2.43 -0.54 -0.35", "Se 3.58 -2.05 1.67", "Se 3.54 -2.16 -1.82", "Se -3.55 -1.99 1.71", "Se -3.31 -1.94 -1.53", "W -3.37 1.94 0.05", "Se -1.69 1.02 1.74", "Se -1.67 0.89 -1.51"]}, "run_times": ["relaxation with r²SCAN+rVV10 in our DFT code (3 atoms): 8 s on 8 vCPUs (AMD EPYC).", "starting structures, relaxed by the learned potential PET-MAD-S 1.6 (81 atoms): 60 s on 4 vCPUs (AMD EPYC).", "r²SCAN+rVV10 relaxations in our DFT code, with searches for lower electronic states, 13 runs (81 to 82 atoms): 137 to 913 s each on 16 vCPUs (AMD EPYC, Intel Xeon).", "a search for resting places and paths, by the learned potential PET-MAD-S 1.6 (82 atoms): 1,071 s on 8 vCPUs (Intel Xeon).", "r²SCAN+rVV10 climbing elastic band in our DFT code, with a search for lower electronic states at its top, 8 runs (82 atoms): 679 to 7,972 s each on 16 vCPUs (AMD EPYC, Intel Xeon).", "single points in our DFT code, with searches for lower electronic states, by r²SCAN+rVV10, rev-vdW-DF2, RPBE, 4 runs (1 to 82 atoms): 143 to 1,232 s each on 16 vCPUs (AMD EPYC, Intel Xeon).", "HSE06+rVV10 single point in our DFT code, started from r²SCAN+rVV10's, with searches for lower electronic states, 2 runs (82 atoms): 46 to 51 s each on one H100.", "single points in our DFT code, with searches for lower electronic states, by r²SCAN+rVV10 (81 atoms): 336 s on 16 vCPUs (AMD EPYC).", "HSE06+rVV10 single point in our DFT code, started from r²SCAN+rVV10's, with searches for lower electronic states, 2 runs (1 to 81 atoms): 25 to 38 s each on one H200.", "r²SCAN+rVV10 relaxation of the solid metal in our DFT code (1 atoms): 8 s on 8 vCPUs (AMD EPYC)."]}